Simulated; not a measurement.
{"series": "Al0.67Sc0.33N with n Y on cation sites, in a cell of 48 formula units, stress-free", "what_changes": "the number n", "about": "These values are gathered from the members' own records, and the series may have further members that aren't given here. A pair of members is compared in the methods that have both. The methods disagree on it if two put it in opposite orders, each by more than any stated margin, and it's otherwise too close to tell if one is within that margin. Signs are counted likewise. A percentage is null where the mean size is within the margin. Agreement between methods doesn't show that they're right.", "quantities": [{"quantity": "the rock salt phase's energy over the wurtzite phase's, in meV per formula unit", "methods_and_checks": ["DFT, from structures that the learned potential PET-MAD proposed. Each semilocal functional has its own relaxations, and any other method is a single point on those of r²SCAN+rVV10. Rock salt's cations are always quasi-random. The nearest checks against measurements follow, for r²SCAN+rVV10. The dopant's share past which rock salt is lower than wurtzite, against where it first appears in films: 33% off on 4 values (mark 25%). This missed our marks. It's 49% against 35 to 40% in AlScN, 37% against 58% in ZnMgO, and 19% against 30% in AlCrN."], "members": [{"member": "n = 0 (Al32Sc16N48)", "r²SCAN+rVV10": 101.9, "r²SCAN": 147.4, "PBEsol": 26.4, "LDA": 3.3, "HSE06": 109.0}, {"member": "n = 1 (Al31Sc16YN48)", "r²SCAN+rVV10": 112.5, "r²SCAN": 157.6, "PBEsol": 38.6, "LDA": 17.2, "HSE06": 120.3}, {"member": "n = 2 (Al30Sc16Y2N48)", "r²SCAN+rVV10": 132.2, "r²SCAN": 177.3, "PBEsol": 56.2, "LDA": 36.2, "HSE06": 140.3}, {"member": "n = 4 (Al28Sc16Y4N48)", "r²SCAN+rVV10": 126.3, "r²SCAN": 170.9, "PBEsol": 54.8, "LDA": 35.7, "HSE06": 137.2}, {"member": "n = 6 (Al26Sc16Y6N48)", "r²SCAN+rVV10": 133.1, "r²SCAN": 175.5, "PBEsol": 64.6, "LDA": 47.0, "HSE06": 146.1}, {"member": "n = 8 (Al24Sc16Y8N48)", "r²SCAN+rVV10": 95.3, "r²SCAN": 139.3, "PBEsol": 32.0, "LDA": 13.4, "HSE06": 112.3}], "agreement": {"margin": 2.0, "all methods": {"on_each_member's_sign": {"agree": 6, "disagree": 0}, "on_each_pair's_order": {"agree": 12, "disagree": 1, "too_close_to_tell": 2}}, "r²SCAN against r²SCAN+rVV10": {"on_each_member's_sign": {"agree": 6, "disagree": 0}, "on_each_pair's_order": {"agree": 14, "disagree": 0, "too_close_to_tell": 1}, "mean_difference": 44.5, "mean_absolute_difference_as_percent_of_the_mean_size": 38.0, "mean_absolute_difference_in_changes_between_members_as_percent_of_their_mean_size": 6.6}, "PBEsol against r²SCAN+rVV10": {"on_each_member's_sign": {"agree": 6, "disagree": 0}, "on_each_pair's_order": {"agree": 12, "disagree": 1, "too_close_to_tell": 2}, "mean_difference": -71.5, "mean_absolute_difference_as_percent_of_the_mean_size": 61.1, "mean_absolute_difference_in_changes_between_members_as_percent_of_their_mean_size": 29.6}, "LDA against r²SCAN+rVV10": {"on_each_member's_sign": {"agree": 6, "disagree": 0}, "on_each_pair's_order": {"agree": 12, "disagree": 1, "too_close_to_tell": 2}, "mean_difference": -91.4, "mean_absolute_difference_as_percent_of_the_mean_size": 78.2, "mean_absolute_difference_in_changes_between_members_as_percent_of_their_mean_size": 40.1}, "HSE06 against r²SCAN+rVV10": {"on_each_member's_sign": {"agree": 6, "disagree": 0}, "on_each_pair's_order": {"agree": 13, "disagree": 1, "too_close_to_tell": 1}, "mean_difference": 10.7, "mean_absolute_difference_as_percent_of_the_mean_size": 9.1, "mean_absolute_difference_in_changes_between_members_as_percent_of_their_mean_size": 23.1}}}, {"quantity": "the wurtzite phase's gap, in eV", "methods_and_checks": ["DFT, from structures that the learned potential PET-MAD proposed. Each semilocal functional has its own relaxations, and any other method is a single point on those of r²SCAN+rVV10. The gap counts a defect's level. The nearest checks against measurements follow. The HSE06 gap, against AlScN, AlBN, AlYN and ZnMgO films: 12% off on 13 values (mark 10%); the changes are 39% off; 7 of 8 go the right way. This missed our marks."], "members": [{"member": "n = 0 (Al32Sc16N48)", "r²SCAN+rVV10": 3.7, "r²SCAN": 3.75, "PBEsol": 3.19, "LDA": 3.14, "HSE06": 4.58}, {"member": "n = 1 (Al31Sc16YN48)", "r²SCAN+rVV10": 3.72, "r²SCAN": 3.76, "PBEsol": 3.23, "LDA": 3.19, "HSE06": 4.55}, {"member": "n = 2 (Al30Sc16Y2N48)", "r²SCAN+rVV10": 3.65, "r²SCAN": 3.68, "PBEsol": 3.17, "LDA": 3.12, "HSE06": 4.49}, {"member": "n = 4 (Al28Sc16Y4N48)", "r²SCAN+rVV10": 3.49, "r²SCAN": 3.51, "PBEsol": 3.06, "LDA": 3.04, "HSE06": 4.33}, {"member": "n = 6 (Al26Sc16Y6N48)", "r²SCAN+rVV10": 3.39, "r²SCAN": 3.42, "PBEsol": 2.91, "LDA": 2.84, "HSE06": 4.23}, {"member": "n = 8 (Al24Sc16Y8N48)", "r²SCAN+rVV10": 3.12, "r²SCAN": 3.17, "PBEsol": 2.65, "LDA": 2.54, "HSE06": 3.97}], "agreement": {"margin": 0.03, "all methods": {"on_each_member's_sign": {"agree": 6, "disagree": 0}, "on_each_pair's_order": {"agree": 13, "disagree": 0, "too_close_to_tell": 2}}, "r²SCAN against r²SCAN+rVV10": {"on_each_member's_sign": {"agree": 6, "disagree": 0}, "on_each_pair's_order": {"agree": 14, "disagree": 0, "too_close_to_tell": 1}, "mean_difference": 0.0367, "mean_absolute_difference_as_percent_of_the_mean_size": 1.0, "mean_absolute_difference_in_changes_between_members_as_percent_of_their_mean_size": 5.4}, "PBEsol against r²SCAN+rVV10": {"on_each_member's_sign": {"agree": 6, "disagree": 0}, "on_each_pair's_order": {"agree": 13, "disagree": 0, "too_close_to_tell": 2}, "mean_difference": -0.477, "mean_absolute_difference_as_percent_of_the_mean_size": 13.6, "mean_absolute_difference_in_changes_between_members_as_percent_of_their_mean_size": 11.2}, "LDA against r²SCAN+rVV10": {"on_each_member's_sign": {"agree": 6, "disagree": 0}, "on_each_pair's_order": {"agree": 13, "disagree": 0, "too_close_to_tell": 2}, "mean_difference": -0.533, "mean_absolute_difference_as_percent_of_the_mean_size": 15.2, "mean_absolute_difference_in_changes_between_members_as_percent_of_their_mean_size": 18.6}, "HSE06 against r²SCAN+rVV10": {"on_each_member's_sign": {"agree": 6, "disagree": 0}, "on_each_pair's_order": {"agree": 14, "disagree": 0, "too_close_to_tell": 1}, "mean_difference": 0.847, "mean_absolute_difference_as_percent_of_the_mean_size": 24.1, "mean_absolute_difference_in_changes_between_members_as_percent_of_their_mean_size": 6.8}}}, {"quantity": "the barrier to uniform reversal by the layered hexagonal structure, in meV per formula unit", "methods_and_checks": ["DFT, from structures that the learned potential PET-MAD proposed. Each semilocal functional has its own relaxations, and any other method is a single point on those of r²SCAN+rVV10. A barrier is its top over the starting state, so it leaves out the larger climb from any lower structure on the way. Barriers have no measured values. The nearest checks against measurements follow, for r²SCAN+rVV10. The steepest slope of a uniform reversal's energy against its polarisation, in stress-free cells, against alloy films' coercive fields: 4.0 times as large on 9 values (mark 50%). This missed our marks. In clamped AlScN it's 6 times. Films switch by nuclei and moving walls. That slope's relative changes, against those of coercive fields: the changes are 39% off; 12 of 14 go the right way. This met our marks."], "members": [{"member": "n = 0 (Al32Sc16N48)", "r²SCAN+rVV10": 81.8, "r²SCAN": 91.2, "PBEsol": 52.7, "LDA": 46.0, "HSE06": 80.3}, {"member": "n = 1 (Al31Sc16YN48)", "r²SCAN+rVV10": 84.9, "r²SCAN": 93.8, "PBEsol": 56.6, "LDA": 50.9, "HSE06": 83.3}, {"member": "n = 2 (Al30Sc16Y2N48)", "r²SCAN+rVV10": 88.9, "r²SCAN": 98.3, "PBEsol": 57.7, "LDA": 51.9, "HSE06": 86.5}, {"member": "n = 4 (Al28Sc16Y4N48)", "r²SCAN+rVV10": 89.9, "r²SCAN": 99.3, "PBEsol": 58.3, "LDA": 52.7, "HSE06": 87.1}, {"member": "n = 6 (Al26Sc16Y6N48)", "r²SCAN+rVV10": 93.0, "r²SCAN": 101.9, "PBEsol": 59.9, "LDA": 54.9, "HSE06": 90.0}, {"member": "n = 8 (Al24Sc16Y8N48)", "r²SCAN+rVV10": 89.4, "r²SCAN": 97.8, "PBEsol": 58.2, "LDA": 54.1, "HSE06": 85.6}], "agreement": {"margin": 2.0, "all methods": {"on_each_member's_sign": {"agree": 6, "disagree": 0}, "on_each_pair's_order": {"agree": 7, "disagree": 0, "too_close_to_tell": 8}}, "r²SCAN against r²SCAN+rVV10": {"on_each_member's_sign": {"agree": 6, "disagree": 0}, "on_each_pair's_order": {"agree": 12, "disagree": 0, "too_close_to_tell": 3}, "mean_difference": 9.07, "mean_absolute_difference_as_percent_of_the_mean_size": 10.3, "mean_absolute_difference_in_changes_between_members_as_percent_of_their_mean_size": 9.8}, "PBEsol against r²SCAN+rVV10": {"on_each_member's_sign": {"agree": 6, "disagree": 0}, "on_each_pair's_order": {"agree": 7, "disagree": 0, "too_close_to_tell": 8}, "mean_difference": -30.8, "mean_absolute_difference_as_percent_of_the_mean_size": 34.9, "mean_absolute_difference_in_changes_between_members_as_percent_of_their_mean_size": 44.1}, "LDA against r²SCAN+rVV10": {"on_each_member's_sign": {"agree": 6, "disagree": 0}, "on_each_pair's_order": {"agree": 9, "disagree": 0, "too_close_to_tell": 6}, "mean_difference": -36.2, "mean_absolute_difference_as_percent_of_the_mean_size": 41.2, "mean_absolute_difference_in_changes_between_members_as_percent_of_their_mean_size": 38.3}, "HSE06 against r²SCAN+rVV10": {"on_each_member's_sign": {"agree": 6, "disagree": 0}, "on_each_pair's_order": {"agree": 12, "disagree": 0, "too_close_to_tell": 3}, "mean_difference": -2.52, "mean_absolute_difference_as_percent_of_the_mean_size": 2.9, "mean_absolute_difference_in_changes_between_members_as_percent_of_their_mean_size": 22.5}}}, {"quantity": "the barrier on the lowest free path found, in meV per formula unit", "methods_and_checks": ["DFT, from structures that the learned potential PET-MAD proposed. Each semilocal functional has its own relaxations, and any other method is a single point on those of r²SCAN+rVV10. A barrier is its top over the starting state, so it leaves out the larger climb from any lower structure on the way. On a free path the rows of atoms needn't reverse in step, so its barrier depends on the cell's size. The main method is r²SCAN+rVV10. The other methods have only the saddle that is highest in the main one. Barriers have no measured values. The nearest checks against measurements follow, for r²SCAN+rVV10. The steepest slope of a uniform reversal's energy against its polarisation, in stress-free cells, against alloy films' coercive fields: 4.0 times as large on 9 values (mark 50%). This missed our marks. In clamped AlScN it's 6 times. Films switch by nuclei and moving walls. That slope's relative changes, against those of coercive fields: the changes are 39% off; 12 of 14 go the right way. This met our marks."], "members": [{"member": "n = 0 (Al32Sc16N48)", "r²SCAN+rVV10": 60.0, "r²SCAN": 58.1, "PBEsol": 56.9, "HSE06": 56.9}, {"member": "n = 1 (Al31Sc16YN48)", "note": "Its own record lists a doubt. In LDA no saddle was found near the free path's top, so it has no value there.", "r²SCAN+rVV10": 64.6, "r²SCAN": 61.4, "PBEsol": 59.3, "HSE06": 59.6}, {"member": "n = 2 (Al30Sc16Y2N48)", "r²SCAN+rVV10": 61.8, "r²SCAN": 60.3, "PBEsol": 57.0, "LDA": 56.3, "HSE06": 58.8}, {"member": "n = 4 (Al28Sc16Y4N48)", "r²SCAN+rVV10": 62.4, "r²SCAN": 62.3, "PBEsol": 54.4, "LDA": 52.9, "HSE06": 59.8}, {"member": "n = 6 (Al26Sc16Y6N48)", "r²SCAN+rVV10": 52.0, "r²SCAN": 51.6, "PBEsol": 45.5, "LDA": 44.5, "HSE06": 49.7}, {"member": "n = 8 (Al24Sc16Y8N48)", "r²SCAN+rVV10": 42.7, "r²SCAN": 41.6, "PBEsol": 38.9, "LDA": 38.5, "HSE06": 40.0}]}, {"quantity": "the polarisation that reverses by the layered hexagonal structure, in μC/cm²", "methods_and_checks": ["DFT, from structures that the learned potential PET-MAD proposed. Each semilocal functional has its own relaxations, and any other method is a single point on those of r²SCAN+rVV10. The nearest checks against measurements follow, for r²SCAN+rVV10. The polarisation, against the remanent one of AlScN, AlBN, AlYN, AlGdN, GaScN and ZnMgO films: 7% off on 15 values (mark 10%); the changes are 37% off; 6 of 6 go the right way. This met our marks."], "members": [{"member": "n = 0 (Al32Sc16N48)", "r²SCAN+rVV10": 110.5, "r²SCAN": 111.3, "PBEsol": 108.4, "LDA": 108.6}, {"member": "n = 1 (Al31Sc16YN48)", "r²SCAN+rVV10": 108.7, "r²SCAN": 109.5, "PBEsol": 106.5, "LDA": 106.7}, {"member": "n = 2 (Al30Sc16Y2N48)", "r²SCAN+rVV10": 105.7, "r²SCAN": 106.7, "PBEsol": 103.3, "LDA": 103.1}, {"member": "n = 4 (Al28Sc16Y4N48)", "r²SCAN+rVV10": 101.2, "r²SCAN": 102.3, "PBEsol": 98.6, "LDA": 98.4}, {"member": "n = 6 (Al26Sc16Y6N48)", "r²SCAN+rVV10": 94.3, "r²SCAN": 95.9, "PBEsol": 91.4, "LDA": 90.5}, {"member": "n = 8 (Al24Sc16Y8N48)", "r²SCAN+rVV10": 89.5, "r²SCAN": 91.5, "PBEsol": 85.8, "LDA": 84.2}], "agreement": {"margin": 0.3, "all methods": {"on_each_member's_sign": {"agree": 6, "disagree": 0}, "on_each_pair's_order": {"agree": 15, "disagree": 0}}, "r²SCAN against r²SCAN+rVV10": {"on_each_member's_sign": {"agree": 6, "disagree": 0}, "on_each_pair's_order": {"agree": 15, "disagree": 0}, "mean_difference": 1.22, "mean_absolute_difference_as_percent_of_the_mean_size": 1.2, "mean_absolute_difference_in_changes_between_members_as_percent_of_their_mean_size": 5.6}, "PBEsol against r²SCAN+rVV10": {"on_each_member's_sign": {"agree": 6, "disagree": 0}, "on_each_pair's_order": {"agree": 15, "disagree": 0}, "mean_difference": -2.65, "mean_absolute_difference_as_percent_of_the_mean_size": 2.6, "mean_absolute_difference_in_changes_between_members_as_percent_of_their_mean_size": 6.7}, "LDA against r²SCAN+rVV10": {"on_each_member's_sign": {"agree": 6, "disagree": 0}, "on_each_pair's_order": {"agree": 15, "disagree": 0}, "mean_difference": -3.07, "mean_absolute_difference_as_percent_of_the_mean_size": 3.0, "mean_absolute_difference_in_changes_between_members_as_percent_of_their_mean_size": 14.8}}}]}